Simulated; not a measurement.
{"formula": "Ti7MoN8", "space_group": "Fm-3m", "property": "lattice thermal conductivity", "of": {"temperature_K": 300}, "method": {"name": "harmonic phonons by finite displacements in r²SCAN", "program": "Our DFT code for the forces and phonopy 4.13 for the interpolation, with our own scripts for the force constants and sums", "known_error": "In our tests of r²SCAN, 11 of 136 crystals with a measured structure had an imaginary mode, and in 7 crystals whose lowest mode was at 20i to 73i cm⁻¹, VASP's lay within 9 cm⁻¹ of it."}, "notes": ["The electrons are smeared by 0.15 eV, which weakens any anomaly that comes from the Fermi surface.", "In a metal an imaginary mode can depend on the functional: in our test on a compound without moments, one of about 70i cm⁻¹ in r²SCAN was a real 75 in PBEsol.", "The k-points can move a metal's low modes far: in our tests a denser mesh raised one by half in one metal, and made a large imaginary one real in another."], "caution": "Some of these results are doubtful; see the notes after them.", "values": {"conductivity_W_per_m_K": null}, "structure": {"cell": {"a": 8.484}, "sites": [["Ti", "4a", 0, 0, 0], ["Ti", "24d", 0, 0.25, 0.25], ["Mo", "4b", 0.5, 0.5, 0.5], ["N", "8c", 0.25, 0.25, 0.25], ["N", "24e", 0.2448, 0, 0]], "relaxed_in": "r²SCAN", "starting_structure": "an ordered model of a disordered alloy, made by putting other elements into a structure from the Materials Project or the Crystallography Open Database and relaxing it with the learned potential PET-OMat"}, "ground_state": {"method": "r²SCAN", "program": "our DFT code", "energy_above_hull_meV_per_atom": 29, "magnetic_order": "none"}, "notes_on_the_results": {"notes": ["No conductivity was calculated, since the Boltzmann equation needs every phonon to be real.", "The imaginary modes weren't calculated again with more k-points, although too few can make one where the bands are steep.", "There are imaginary modes at 2 of the 3 wavevectors that were calculated. The lowest calculated mode is 182i cm⁻¹ at L. It has 52% of its kinetic energy on Mo, 37% on Ti and 11% on N, and moves the atoms mostly across the wavevector. Mo moves furthest. So the crystal, as calculated, would distort at 0 K, unless zero-point motion prevents it. Heat can make such a structure stable, which harmonic phonons can't show."]}, "run_times": {"this_property": ["Our DFT code, r²SCAN single point (16 atoms, 8×8×8 k-mesh): 13 s on 4 vCPUs (AMD EPYC).", "Our DFT code, r²SCAN single point, 17 runs: from 29 s (16 atoms, 8×8×8 k-mesh) to 1.7 min (32 atoms, 256 k-points) on 16 vCPUs (AMD EPYC), summing to 19 min.", "phonopy, phonon spectrum and thermal properties from given force constants (16 atoms): 2 s on 4 vCPUs (Intel Xeon).", "phonopy, phonon density of states from given force constants (16 atoms): 2 s on 4 vCPUs (Intel Xeon).", "Together these used 5.1 vCPU-hours."]}}